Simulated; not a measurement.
{"formula": "Pt6Cu2B", "space_group": "Fm-3m", "property": "relaxed structure and formation energy", "method": {"name": "r²SCAN", "program": "our DFT code", "known_error": "On alloys and other crystals with few anions or none in our tests, it missed measured formation enthalpies by 0.05 eV per atom and volumes by 1.5% on average. Its competing phases and elements may have used any of our builds. Put on one zero, their energies agreed within 0.13 meV per atom in nine of ten, but about one magnetic run in fifty ended in another state."}, "notes": ["A learned potential took the relaxation's first steps, and DFT finished it. No distortion of lower symmetry was looked for, except any that an order of spins or orbitals brings, so the crystal may be unstable against one.", "The values with spin–orbit coupling rest on a further run, with no atom moved. All the others leave it out. In our tests on six compounds, our DFT code and VASP differed by 0.01 eV per atom on average in the coupling's effect on the formation energy.", "The hull is built from a list of measured and predicted phases of these elements, in the same method. Most of those were relaxed by a learned potential and then loosely by DFT, which in a few left the potential's cell as it was.", "In our tests the cohesive energies of 22 transition metals missed by 0.4 eV per atom on average, and a compound carries its elements' errors in proportion.", "The states at the Fermi level are averaged over about 0.1 eV.", "The formation energy is relative to fcc Pt, fcc Cu and α-rhombohedral B.", "Our list of phases has no other structure of this formula, so none was compared."], "values": {"formation_energy_eV_per_atom": -0.157, "energy_above_hull_meV_per_atom": 41, "cohesive_energy_eV_per_atom": 5.5, "band_gap_eV": 0.0, "states_at_fermi_level_per_eV_per_atom": 0.78, "unenhanced_sommerfeld_coefficient_mJ_per_K2_per_mol_of_atoms": 1.85, "density_g_per_cm3": 17.17, "volume_Å3_per_atom": 14.06, "magnetic_order": "none", "formation_energy_with_spin_orbit_eV_per_atom": -0.129, "band_gap_with_spin_orbit_eV": 0.0, "states_at_fermi_level_with_spin_orbit_per_eV_per_atom": 0.75, "dimensions_of_bonding": 3, "is_polar": false, "nearest_neighbours_Å": {"Pt–B": 2.06, "Pt–Cu": 2.82}, "neighbours": {"Pt": "1 B at 2.06 Å, 8 Pt (4 at 2.72 and 4 at 2.91 Å) and 4 Cu at 2.82 Å", "Cu": "12 Pt at 2.82 Å [cuboctahedron]", "B": "6 Pt at 2.06 Å [BPt₆ octahedron]"}, "shortest_distances_of_other_pairs_Å": {"Cu–Cu": 3.98}, "lowest_mixture_of_other_formulas": [{"formula": "Pt3Cu", "space_group": "Cmmm", "share_of_atoms": 0.444, "formation_energy_eV_per_atom": -0.141, "structure_is_from": "Alexandria"}, {"formula": "Pt2B", "space_group": "Pnnm", "share_of_atoms": 0.333, "formation_energy_eV_per_atom": -0.285, "structure_is_by_analogy": true}, {"formula": "PtCu", "space_group": "R-3m", "share_of_atoms": 0.222, "formation_energy_eV_per_atom": -0.184, "structure_is_from": "the Materials Project"}], "energy_above_that_mixture_meV_per_atom": 41}, "structure": {"cell": {"a": 7.969}, "sites": [["Pt", "24e", 0.2583, 0, 0], ["Cu", "8c", 0.25, 0.25, 0.25], ["B", "4a", 0, 0, 0]], "relaxed_in": "r²SCAN", "before_relaxation": {"source": "a calculated one, made by putting other elements into a structure from the Materials Project or the Crystallography Open Database and relaxing it with the learned potential PET-OMat", "space_group": "Fm-3m", "cell": {"a": 8.023}, "sites": [["Pt", "24e", 0.2584, 0, 0], ["Cu", "8c", 0.25, 0.25, 0.25], ["B", "4a", 0, 0, 0]]}}, "notes_on_the_results": {"notes": ["No lower state came from starting with parallel or opposed spins."]}, "run_times": {"relaxation_and_ground_state": ["The learned potential PET-MAD, first guess at the structure, which DFT may not use (9 atoms): 13 s on 4 vCPUs (AMD EPYC).", "Our DFT code, r²SCAN single point, 10 runs (9 atoms): from 7 s (7×7×7 k-mesh, light settings) to 24 s (7×7×7 k-mesh, spin-polarised, light settings) on 4 vCPUs (AMD EPYC), summing to 1.9 min.", "Our DFT code, r²SCAN single point, 3 runs (18 atoms, spin-polarised, light settings): from 16 s to 18 s (both of those: 256 k-points) on 16 vCPUs, summing to 50 s.", "Our DFT code, r²SCAN relaxation (9 atoms, 7×7×7 k-mesh, 4 steps): 10 s on 4 vCPUs (AMD EPYC).", "Our DFT code, r²SCAN single point with band energies (9 atoms, 7×7×7 k-mesh, bands at 72 k-points): 10 s on 4 vCPUs (AMD EPYC).", "Our DFT code, r²SCAN single point with density of states (9 atoms, 5×5×5 k-mesh, 10×10×10 k-mesh for the density of states): 6 s on 4 vCPUs (AMD EPYC).", "Our DFT code, r²SCAN+SOC single point with density of states (9 atoms, 5×5×5 k-mesh, 10×10×10 k-mesh for the density of states): 11 s on 16 vCPUs (AMD EPYC).", "Together these used 26 vCPU-minutes."]}}